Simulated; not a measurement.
{"reaction": "[TiO(OH)₄]²⁻ + H₄SiO₄ ⇌ [Ti(H₃SiO₄)(OH)₅]²⁻", "what": "Exchange of hydroxide, oxide or water for H₄SiO₄, to give Ti(IV) with 1 × silicate, at a net charge of −2", "ligand": {"name": "silicate", "as_a_neutral_molecule": "H₄SiO₄", "SMILES_without_its_movable_protons,_and_with_its_donors_numbered": "[O-:1][Si]([O-:2])([O-:3])[O-:4]"}, "about": "An equilibrium in water at 25 °C and infinite dilution, of the sort that decides what wet etches, cleans and polishes dissolve and keep in solution. A complex here has one central atom, and is given in its lowest form found, with whatever number of bound waters that has. Ions and ligands are crossed to fill series, so many of these species would really precipitate, polymerise or react further, or form too slowly to be seen, and none of that is considered.", "series": ["Exchange of hydroxide, oxide or water for H₄SiO₄, to give M(IV) with 1 × silicate, at a net charge of −2", "Exchange of hydroxide, oxide or water for L, with a charge of 0, to give Ti(IV) with 1 × L, at a net charge of −2", "Exchange of hydroxide, oxide or water for H₄SiO₄, to give Ti(IV) with n × silicate, at a net charge of −2", "Exchange of hydroxide, oxide or water for H₄SiO₄, to give Ti(IV) with 1 × silicate, at a net charge of q"], "method": {"solvent": "There are two models of the water, both inside a continuum. The fuller one gives each solute 12 explicit outer waters, beyond any that are bound to its centre. The other has no outer waters. The continuum has no hydrogen bonds, and hydrates small or highly charged ions too weakly, so without outer waters a reaction that neutralises charge is often too favourable by many powers of ten.", "structures": "The learned potential OrbMol-v2, with a cheap continuum and corrections from DFT, searched the number of bound waters, the donors, the protons' places, the shape and the conformation. The lowest forms were then relaxed in B3LYP-D4 by PySCF, in C-PCM water with SMD's radii, with def2-SVP on H to F, def2-TZVP on heavier atoms (less the main groups' f functions), and diffuse functions on N, chalcogens and halogens. They were ranked by their free energy in ωB97M-V, the main method, less 8 kJ/mol for each bound water, which is our estimate of its gain from outer waters. The lowest was given outer waters, as were any close second and any likely form with one or two more bound waters, which may last only among outer ones. The lowest of those was then taken, by that method and the potential's vibrations, or by DFT's own where those were in doubt. It's used in every method. The model with no outer waters uses the form from which that cluster was begun, which needn't be its own lowest. Except under its clusters, a species is described below as it is with no outer waters.", "outer_waters": "The learned potential searched about 250 arrangements of the outer waters on that form, and B3LYP-D4 relaxed the whole of the likeliest cluster in which the solute keeps its protons and ligands. Its vibrations are from one-sided differences of DFT's forces, less the potential's estimate of their anharmonic error. A solute X has the chemical potential of X(H₂O)₁₂, less that of (H₂O)₁₂ at a twelfth of the liquid's concentration. One minimum so stands for the liquid's many arrangements. Bound waters may come off as it relaxes, which leaves more than 12 outer ones, and those further ones are subtracted at water's own chemical potential. The solute's conformation isn't searched again among the waters, so it may keep an inner hydrogen bond that they would really open. A free ligand, or an ion with only water's ligands, usually has the mean of two or three independent searches. Any CCSD(T) value with outer waters is ωB97M-V's, plus what CCSD(T) changes in the reaction without them, in which each proton is for this counted as H₃O⁺ less H₂O. There is none if a species has another form among the waters.", "free_energies": "All methods share the terms for nuclear motion: a rigid rotor with B3LYP-D4's unscaled harmonic vibrations, from differences of its forces, with Grimme's free-rotor entropy for modes under about 100 cm⁻¹. Small imaginary wavenumbers, which waters' nearly free turns often give, count as real. The terms include the spin's multiplicity and the symmetry number, which for a complex and its clusters is that of its donors on the nearest ideal polyhedron, halved if it's chiral and its ligand isn't. A linear complex has the whole molecule's, if that is larger. Other forms, conformers and orbital degeneracy aren't counted. Solutes are at 1 mol/L, and water is the pure liquid.", "stand_ins": "So it searched again, with a closed-shell element standing in for the centre, for the forms and outer waters of [TiO(OH)₄]²⁻, and for the forms and outer waters of [Ti(H₃SiO₄)(OH)₅]²⁻. DFT relaxed both results with the real element, and the second was taken if it was clearly lower or a new form.", "energies": "Final energies are single points by PySCF, in the def2-TZVPD basis with density fitting, in SMD's continuum of water at 25 °C, with SMD18's radii for Br and I and at least 2 Å for each metal. Elements past Kr have def2's scalar-relativistic core potentials, and there is no other relativity, no spin–orbit coupling and no counterpoise correction. The second continuum is C-PCM, with 1.2 times the van der Waals radii (1.32 Å for H, and at least 2.4 Å for metals) and no surface tensions. The values in a vacuum are on the same structures. There most ions with two or more negative charges don't bind their last electrons, which only the basis holds in. CCSD(T) is a composite estimate of its basis limit in a vacuum, with ωB97M-V's solvation energy added: Hartree–Fock in quadruple zeta, MP2's correlation extrapolated from triple and quadruple zeta (both by PySCF), and Psi4's DLPNO-CCSD(T) less its local MP2 in triple zeta, with its normal cut-offs, but for a tight one on pairs and looser ones on triples. The bases are jun-cc-pV(n+d)Z for H, B to F and Al to Cl, cc-pwCVnZ for the d block, and aug-cc-pwCVnZ less its highest diffuse shell for the heavier p block, with core potentials from Cu on. The d block's outer cores and the heavier p block's d shells are correlated, and other cores are frozen. On 14 small reactions of ours, the local approximation was 0.014 eV (0.6% of their mean size) from canonical CCSD(T) on average, and at most 0.04 eV (3%), and bound every complex a little too weakly. The local approximation can err more for a metal's oxo ions than for other species. On seven such reactions it was within 0.04 eV of canonical CCSD(T) for four, and off by 1.0, 2.2 and 2.3 powers of ten for the rest, the last being for HMnO₄'s pKa with no outer waters, which it puts at −2.0 against the canonical −4.3 (about 50% off).", "water": "With outer waters, a water molecule's chemical potential is the step from (H₂O)₁₂ to (H₂O)₁₃, by the means of about 16 searches of each. Without them, it's that of one molecule in the continuum, at 55.34 mol/L.", "properties": "Charges, spins and Wiberg's bond orders are of ωB97M-V's orbitals in SMD, in intrinsic atomic orbitals that are built on the free atoms' Hartree–Fock orbitals. The frontier levels are that calculation's too, where the lowest empty one is often a diffuse state, and the dipole is about the centre of mass.", "tests": "Of 464 species that were searched again with twice the starts, 13 came out over 14 kJ/mol lower with outer waters, which is 2.5 powers of ten in a constant, and 13 as much higher. The largest fall was 25 kJ/mol. Of 925 searches of outer waters on ions that had several, 1 ended over 25 kJ/mol above their middle one, or the lower of two. Such a stray is left out, but wouldn't be noticed in a complex with a ligand, which nearly always has only one. In 189 reactions with no outer waters, ωB97M-V/def2-QZVPPD was 2.9 kJ/mol from the main method on average (4.2% of their free energies' mean size). In 189 reactions with no outer waters, ωB97M-V by Psi4 was 0.9 kJ/mol from the main method on average (1.3% of their free energies' mean size).", "runs": "The runs below include those on rival forms, whose warnings needn't apply to the forms that are used."}, "results": [{"model": "with 12 outer waters", "equation": "[TiO(OH)₄]²⁻ + H₄SiO₄ ⇌ [Ti(H₃SiO₄)(OH)₅]²⁻", "known_error": "We found too few measured constants of this sort to check it. As a rough guide, this is the check of our binding constants. Against 553 binding constants that were measured, or follow from measured constants, ωB97M-V's values with 12 outer waters were 2.5 powers of ten off on average (50% of their mean size), with a mean error of +1.8.", "scatter": "Independent searches of one solute's outer waters scatter by about 6 kJ/mol, which here is a standard deviation of about 1.4 in the value.", "log₁₀ K of exchange": {"ωB97M-V": 3.8, "PBE0-D3(BJ)": 3.2, "r²SCAN-D4": 3.7}}, {"model": "with no outer waters", "equation": "[TiO(OH)₄]²⁻ + H₄SiO₄ ⇌ [Ti(H₃SiO₄)(OH)₅]²⁻", "known_error": "We found too few measured constants of this sort to check it. As a rough guide, this is the check of our binding constants. Against 553 binding constants that were measured, or follow from measured constants, ωB97M-V's values with no outer waters were 9.3 powers of ten off on average (185% of their mean size), with a mean error of +9.3.", "log₁₀ K of exchange": {"ωB97M-V": 3.5, "PBE0-D3(BJ)": 3.6, "r²SCAN-D4": 5.2, "LC-ωPBE-D3(BJ)": 2.4}, "in_another_continuum": {"ωB97M-V in C-PCM": 7.5}}], "free_energy's_parts_kJ_per_mol": {"ωB97M-V energy in a vacuum": -243.3, "ωB97M-V SMD solvation": 164.1, "B3LYP-D4 nuclear motion, with spin and symmetry": 59.1, "total with no outer waters": -20.1, "ωB97M-V change to the model with outer waters": -1.8, "total with 12 outer waters": -21.9}, "species": [{"species": "[TiO(OH)₄]²⁻", "spin": "singlet", "coordination_number": 5, "shape": "distorted square pyramidal", "bonds_to_the_centre": [{"donor": "O", "B3LYP-D4_lengths_Å": [1.699], "ωB97M-V_bond_orders": [1.61]}, {"donor": "OH", "B3LYP-D4_lengths_Å": [1.986, 1.986, 1.986, 1.987], "ωB97M-V_bond_orders": [0.59, 0.59, 0.59, 0.59]}], "ωB97M-V_charges_e": {"Ti": 1.4, "OH, on average": -0.62, "O": -0.92}, "most_positive_proton": {"on": "O", "ωB97M-V_charge_e": 0.368, "B3LYP-D4_bond_length_Å": 0.968}, "ωB97M-V_levels_eV": {"highest filled": -9.568, "lowest empty": 0.931}, "ωB97M-V_dipole_D": 0.62, "ωB97M-V_SMD_solvation_energy_kJ_per_mol": -952.8, "CCSD_T1_diagnostic": 0.0246, "B3LYP-D4_zero_point_energy_kJ_per_mol": 137.0, "symmetry_number": 4, "searched": {"relaxations by the learned potential": 528, "constitutions ranked by DFT": 25, "forms that DFT began to relax": 16}, "other_forms": [{"form": "[Ti(OH)₆]²⁻", "spin": "singlet", "shape": "octahedral", "donors": {"OH": 6}, "free_energy_above_it_with_no_outer_waters_kJ_per_mol": {"ωB97M-V": 21.9, "PBE0-D3(BJ)": 25.0, "r²SCAN-D4": 15.3, "LC-ωPBE-D3(BJ)": 30.5}}, {"form": "[TiO₂(OH)₂]²⁻", "spin": "singlet", "shape": "tetrahedral", "donors": {"OH": 2, "O": 2}, "free_energy_above_it_with_no_outer_waters_kJ_per_mol": {"ωB97M-V": 20.9, "PBE0-D3(BJ)": 13.7, "r²SCAN-D4": 19.2, "LC-ωPBE-D3(BJ)": 15.7}}], "forms_compared_with_outer_waters": {"about": "Each is from its own search, and as DFT left it. Their free energies are by ωB97M-V and the learned potential's vibrations, and are unsure by about 10 kJ/mol. ", "forms": [{"form": "[TiO(OH)₄]²⁻", "spin": "singlet", "shape": "square pyramidal", "donors": {"OH": 4, "O": 1}, "free_energy_kJ_per_mol": 0}, {"form": "[Ti(OH)₆]²⁻", "spin": "singlet", "shape": "octahedral", "donors": {"OH": 6}, "free_energy_kJ_per_mol": 19}]}, "its_clusters_with_outer_waters": [{"hydrogen_bonds_given_to_the_outer_waters": 1, "hydrogen_bonds_taken_from_them": 8, "ωB97M-V_charge_on_them_e": -0.67, "B3LYP-D4_bonds_to_the_centre_Å": {"O": [1.688], "OH": [1.976, 1.983, 1.992, 2.008]}, "ωB97M-V_chemical_potential_less_that_with_no_outer_waters_kJ_per_mol": -42.1}, {"hydrogen_bonds_given_to_the_outer_waters": 4, "hydrogen_bonds_taken_from_them": 10, "ωB97M-V_charge_on_them_e": -0.76, "B3LYP-D4_bonds_to_the_centre_Å": {"O": [1.701], "OH": [1.979, 1.98, 1.982, 1.982]}, "ωB97M-V_chemical_potential_less_that_with_no_outer_waters_kJ_per_mol": -54.4}]}, {"species": "H₄SiO₄", "spin": "singlet", "the_ligands'_movable_protons_are_on": {"O": 4}, "most_positive_proton": {"on": "O", "ωB97M-V_charge_e": 0.428, "B3LYP-D4_bond_length_Å": 0.969}, "ωB97M-V_most_negative_donor's_charge_e": -0.92, "ωB97M-V_levels_eV": {"highest filled": -11.719, "lowest empty": 0.585}, "ωB97M-V_dipole_D": 0.04, "ωB97M-V_SMD_solvation_energy_kJ_per_mol": -61.8, "CCSD_T1_diagnostic": 0.011, "B3LYP-D4_zero_point_energy_kJ_per_mol": 146.7, "symmetry_number": 2, "searched": {"relaxations by the learned potential": 176, "constitutions ranked by DFT": 1, "forms that DFT began to relax": 5}, "its_clusters_with_outer_waters": [{"hydrogen_bonds_given_to_the_outer_waters": 4, "hydrogen_bonds_taken_from_them": 5, "ωB97M-V_charge_on_them_e": 0.13, "ωB97M-V_chemical_potential_less_that_with_no_outer_waters_kJ_per_mol": 3.9}, {"hydrogen_bonds_given_to_the_outer_waters": 4, "hydrogen_bonds_taken_from_them": 5, "ωB97M-V_charge_on_them_e": 0.13, "ωB97M-V_chemical_potential_less_that_with_no_outer_waters_kJ_per_mol": 3.7}, {"hydrogen_bonds_given_to_the_outer_waters": 4, "hydrogen_bonds_taken_from_them": 5, "ωB97M-V_charge_on_them_e": 0.12, "ωB97M-V_chemical_potential_less_that_with_no_outer_waters_kJ_per_mol": 6.5}]}, {"species": "[Ti(H₃SiO₄)(OH)₅]²⁻", "spin": "singlet", "coordination_number": 6, "shape": "octahedral", "opposite_each_other": ["O of H₃SiO₄ and OH", "OH and OH", "OH and OH"], "bonds_to_the_centre": [{"donor": "O of H₃SiO₄", "B3LYP-D4_lengths_Å": [1.979], "ωB97M-V_bond_orders": [0.61]}, {"donor": "OH", "B3LYP-D4_lengths_Å": [1.932, 1.959, 1.969, 2.001, 2.016], "ωB97M-V_bond_orders": [0.75, 0.67, 0.66, 0.58, 0.56]}], "ωB97M-V_charges_e": {"Ti": 1.48, "H₃SiO₄": -0.8, "OH, on average": -0.54}, "the_ligands'_movable_protons_are_on": {"O": 3}, "most_positive_proton": {"on": "O", "ωB97M-V_charge_e": 0.416, "B3LYP-D4_bond_length_Å": 0.968}, "ωB97M-V_levels_eV": {"highest filled": -9.763, "lowest empty": 0.76}, "ωB97M-V_dipole_D": 2.87, "ωB97M-V_SMD_solvation_energy_kJ_per_mol": -850.5, "CCSD_T1_diagnostic": 0.02, "B3LYP-D4_zero_point_energy_kJ_per_mol": 292.6, "symmetry_number": 4, "searched": {"relaxations by the learned potential": 1320, "constitutions ranked by DFT": 129, "forms that DFT began to relax": 38}, "other_forms": [{"form": "[TiO(H₃SiO₄)(OH)₃]²⁻", "spin": "singlet", "shape": "square pyramidal", "donors": {"O of H₃SiO₄": 1, "OH": 3, "O": 1}, "the_ligands'_movable_protons_are_on": {"O": 3}, "free_energy_above_it_with_no_outer_waters_kJ_per_mol": {"ωB97M-V": -17.9, "PBE0-D3(BJ)": -21.1, "r²SCAN-D4": -11.3, "LC-ωPBE-D3(BJ)": -27.4}}, {"form": "[TiO(H₂SiO₄)(OH)₂]²⁻", "spin": "singlet", "shape": "tetrahedral", "donors": {"O of H₂SiO₄": 1, "O": 1, "OH": 2}, "the_ligands'_movable_protons_are_on": {"O": 2}, "free_energy_above_it_with_no_outer_waters_kJ_per_mol": {"ωB97M-V": -9.0, "PBE0-D3(BJ)": -15.8, "r²SCAN-D4": 0.4, "LC-ωPBE-D3(BJ)": -22.1}}], "B3LYP-D4_harmonic_wavenumbers_cm⁻¹": "42 98 108 140 167 171 179 193 222 231 244 249 266 273 281 298 306 306 322 331 334 388 395 407 413 438 468 474 557 606 621 632 641 658 776 785 805 822 870 909 949 1184 1216 3103 3153 3805 3807 3809 3818 3822 3823", "B3LYP-D4_atoms_Å": "Ti 0.000 0.000 0.000; O -1.481 -0.991 0.861; Si -2.077 -2.424 0.429; O -0.900 -3.569 0.569; O -3.300 -3.001 1.375; O -2.654 -2.312 -1.115; O 0.964 -1.762 0.171; O 1.430 0.598 -1.197; O 0.906 0.621 1.589; O -0.956 1.716 0.134; O -0.956 -0.381 -1.716; H -0.031 -3.088 0.422; H -4.169 -2.583 1.278; H 0.700 1.535 1.831; H 1.786 -1.802 -0.337; H -2.112 -1.608 -1.576; H -0.461 -0.164 -2.517; H 2.206 0.896 -0.702; H -1.599 1.812 -0.584", "forms_compared_with_outer_waters": {"about": "Each is from its own search, and as DFT left it. Their free energies are by ωB97M-V and the learned potential's vibrations, and are unsure by about 10 kJ/mol. ", "forms": [{"form": "[Ti(H₃SiO₄)(OH)₅]²⁻", "spin": "singlet", "shape": "octahedral", "donors": {"O of H₃SiO₄": 1, "OH": 5}, "the_ligands'_movable_protons_are_on": {"O": 3}, "free_energy_kJ_per_mol": 0}, {"form": "[TiO(H₃SiO₄)(OH)₃]²⁻", "spin": "singlet", "shape": "square pyramidal", "donors": {"O of H₃SiO₄": 1, "OH": 3, "O": 1}, "the_ligands'_movable_protons_are_on": {"O": 3}, "free_energy_kJ_per_mol": 5}]}, "its_clusters_with_outer_waters": [{"hydrogen_bonds_given_to_the_outer_waters": 3, "hydrogen_bonds_taken_from_them": 10, "ωB97M-V_charge_on_them_e": -0.6, "B3LYP-D4_bonds_to_the_centre_Å": {"O of H₃SiO₄": [1.936], "OH": [1.911, 1.979, 1.989, 2.007, 2.016]}, "ωB97M-V_chemical_potential_less_that_with_no_outer_waters_kJ_per_mol": -45.4}], "the_first_cluster's_B3LYP-D4_atoms_Å": "Ti 0.000 0.000 0.000; O -1.369 -1.026 0.908; Si -2.105 -2.460 0.708; O -1.379 -3.606 1.641; O -3.662 -2.473 1.209; O -2.034 -2.854 -0.887; O 1.302 -1.371 0.280; O 1.172 1.072 -1.197; O 0.784 0.924 1.565; O -1.343 1.489 -0.086; O -0.605 -0.814 -1.742; H -0.490 -3.343 2.026; H -4.298 -1.892 0.712; H 0.362 1.780 1.730; H 2.253 -1.216 0.103; H -1.484 -2.173 -1.377; H 0.147 -1.036 -2.310; H 1.725 1.693 -0.700; H -1.025 2.224 -0.631; O 2.904 -0.230 -2.726; H 2.218 0.284 -2.208; H 3.298 0.413 -3.334; O -2.207 2.617 2.176; H -3.073 3.007 1.987; H -1.906 2.215 1.310; O -5.321 -0.860 -0.161; H -4.742 -0.131 -0.522; H -5.951 -0.417 0.426; O 3.417 1.367 1.354; H 3.803 1.317 2.240; H 2.440 1.199 1.482; O -1.206 -6.202 0.740; H -1.473 -6.759 1.486; H -1.275 -5.279 1.081; O -0.128 2.372 -3.232; H 0.354 1.914 -2.498; H -0.882 1.778 -3.421; O 0.974 -2.753 2.543; H 1.177 -2.273 1.691; H 0.773 -2.011 3.161; O -3.758 1.072 -1.168; H -2.895 1.214 -0.687; H -3.451 0.817 -2.065; O -2.274 0.069 3.297; H -1.992 -0.348 2.451; H -2.319 1.021 3.054; O -2.239 0.422 -3.410; H -1.638 -0.100 -2.795; H -2.412 -0.160 -4.165; O 0.445 -0.373 3.932; H 0.674 0.104 3.092; H -0.532 -0.270 3.947; O 4.055 -0.814 -0.244; H 3.806 -0.566 -1.163; H 3.921 0.003 0.292"}], "run_times": ["a search by a learned potential (OrbMol-v2, with a cheap continuum), with single points by B3LYP-D4 in C-PCM water in PySCF, 3 runs (3 to 13 atoms): 18 to 83 s each on 8 vCPUs (AMD EPYC).", "relaxation of the likeliest forms by B3LYP-D4 in C-PCM water, in PySCF, 10 runs (13 to 22 atoms): 86 to 782 s each on 8 vCPUs (AMD EPYC, Intel Xeon).", "a search by a learned potential (OrbMol-v2, with a cheap continuum), with single points and forces by B3LYP-D4 in C-PCM water in PySCF (16 atoms): 226 s on 8 vCPUs (AMD EPYC).", "a search by a learned potential (OrbMol-v2, with a cheap continuum and a closed-shell stand-in for the centre), with single points by B3LYP-D4 in C-PCM water in PySCF (13 atoms): 100 s on 8 vCPUs (Intel Xeon).", "a search by a learned potential (OrbMol-v2, with a cheap continuum and a closed-shell stand-in for the centre), with single points and forces by B3LYP-D4 in C-PCM water in PySCF (16 atoms): 218 s on 8 vCPUs (AMD EPYC).", "relaxation of the likeliest forms by B3LYP-D4 in C-PCM water, in PySCF, 2 runs (3 to 9 atoms): 17 to 154 s each on 4 vCPUs (AMD EPYC).", "vibrations by B3LYP-D4 in C-PCM water, in PySCF, 4 runs (3 to 10 atoms): 5 to 198 s each on 4 vCPUs (AMD EPYC).", "def2-TZVPD single points in PySCF, in four functionals in SMD water, and in ωB97M-V also in C-PCM and a vacuum, 23 runs (3 to 19 atoms): 11 to 835 s each on 4 vCPUs (AMD EPYC, Intel Xeon).", "vibrations by B3LYP-D4 in C-PCM water, in PySCF, 4 runs (13 to 19 atoms): 153 to 440 s each on 16 vCPUs (AMD EPYC).", "a search for forms with more bound waters by a learned potential (OrbMol-v2, with a cheap continuum), with single points by B3LYP-D4 in C-PCM water in PySCF, 2 runs (16 to 22 atoms): 36 to 69 s each on 8 vCPUs (AMD EPYC).", "a search of outer waters by a learned potential (OrbMol-v2, with a cheap continuum), 9 runs (45 to 55 atoms): 586 to 1,297 s each on 32 vCPUs (AMD EPYC, Intel Xeon).", "relaxation with outer waters by B3LYP-D4 in C-PCM water, in PySCF, 15 runs (45 to 55 atoms): 342 to 1,666 s each on 16 vCPUs (AMD EPYC, Intel Xeon).", "a search of outer waters by a learned potential (OrbMol-v2, with a cheap continuum), with a closed-shell stand-in for the centre, 6 runs (46 to 55 atoms): 797 to 1,514 s each on 32 vCPUs (AMD EPYC, Intel Xeon).", "def2-TZVPD single points in PySCF, in three functionals in SMD water, 7 runs (45 to 49 atoms): 561 to 1,039 s each on 16 vCPUs (AMD EPYC, Intel Xeon).", "vibrations with outer waters by B3LYP-D4 in C-PCM water, in PySCF, 10 runs (45 to 55 atoms): 971 to 2,246 s each on 32 vCPUs (AMD EPYC, Intel Xeon).", "a search by a learned potential (OrbMol-v2, with a cheap continuum), with single points by B3LYP-D4 in C-PCM water in PySCF (19 atoms): 247 s on 16 vCPUs (AMD EPYC).", "a search by a learned potential (OrbMol-v2, with a cheap continuum), with single points and forces by B3LYP-D4 in C-PCM water in PySCF, 2 runs (22 atoms): 313 to 560 s each on 16 vCPUs (AMD EPYC).", "a search by a learned potential (OrbMol-v2, with a cheap continuum and a closed-shell stand-in for the centre), with single points by B3LYP-D4 in C-PCM water in PySCF (19 atoms): 240 s on 16 vCPUs (AMD EPYC).", "a search by a learned potential (OrbMol-v2, with a cheap continuum and a closed-shell stand-in for the centre), with single points and forces by B3LYP-D4 in C-PCM water in PySCF, 2 runs (19 to 22 atoms): 314 to 584 s each on 16 vCPUs (AMD EPYC).", "def2-TZVPD single points in PySCF, in three functionals in SMD water, 2 runs (52 to 55 atoms): 711 to 1,082 s each on 32 vCPUs (AMD EPYC, Intel Xeon)."]}